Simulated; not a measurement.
{"step": "chd* → cyclo[CH2CHCHCHCHCH]* + H*", "abbreviations": {"chd": "1,3-cyclohexadiene, C6H8"}, "face": "tetragonal WSi₂(112)", "about": "Part of a network of reactions for the thermal atomic layer deposition of WSi2 on itself. The slab was cut from the crystal at rev-vdW-DF2's lattice (a = 3.226, c = 7.858 Å), and is 8.4 Å thick, with its lowest 57% of atoms held and Si outermost. In rev-vdW-DF2 it had the lowest surface energy of 19 endings of 9 low-index faces that aren't polar, each in its smallest cell, at chemical potentials midway between those of the film's equilibria with its two neighbouring solids. In rev-vdW-DF2's tests of this slab with Cl, CO and an adatom, a finer k-mesh than the energies' moved an energy of adsorption by up to 0.005 eV (0.3%), a wider cell (where the site was the same) by 0.04 eV (2.4%), and more held layers by 0.09 eV (5.5%), where the percentages are of those energies' mean size. Its outer atoms shift off their symmetric places, in patterns that lie within 0.02 eV a cell of one another. The film is taken to be this form of the crystal, though it may grow in another, or be amorphous.", "method": "Plane-wave PAW DFT in our DFT code. rev-vdW-DF2 made the structures and vibrations, from starts that learned potentials proposed, and r²SCAN+rVV10, optB88-vdW and RPBE are single points on those structures. optB88-vdW is close kin to rev-vdW-DF2, so their agreement shows little, and RPBE has no dispersion, so it binds large fragments too weakly. A star marks what is adsorbed. Each fragment is alone in its cell on a clean face, where a film that grows is crowded and rough. Energies are electronic, with no zero-point energy unless they say so. The slab is W24Si60, with its lowest 48 atoms held, in a cell of 1.24 nm² by 25 Å, with a dipole correction. Its k-mesh is 2×2 shifted for structures and 3×3 for energies, which are extrapolated from a Gaussian smearing of 0.2 eV. Each energy had a search for lower electronic states. rev-vdW-DF2's also tested for a magnet, and the other methods have spin only where it found one. Wavenumbers are with the slab held still, so by the reduced mass the stretch of a bond to one of its atoms is too low, by up to about half where that atom is much the lighter. Reactants and products are each at their lowest found, and apart, from runs that aren't among those timed here. Free molecules and solids were relaxed in rev-vdW-DF2 too, in cells and meshes of their own, and each method has one cutoff for them and the slab. Atoms count as bonded within 1.22 times the sum of their covalent radii plus 0.1 Å, and hollows of different stacking aren't told apart.", "search": "The learned potential PET-MAD began 18 scans and 40 guesses with the bonds half made, and refined the lowest, which it also tried at 24 other places. Another learned potential climbed from 32 copies of the lowest tops. DFT tried 4 of the lowest paths, and a lower one may exist. Moves between sites and conformers are taken to be faster than the step. One calculator jumped between all these structures, which is the likely cause of any warning on its trajectory's energy.", "known_errors": ["Against 15 barriers of small molecules on Ru, Rh, Ir and NiAl, derived from measurements (three are those of functionals that match molecular beams, one of them RPBE), the mean absolute error was 0.41 eV (46% of the mean size) in rev-vdW-DF2, 0.50 (55%) in r²SCAN+rVV10, 0.35 (39%) in optB88-vdW and 0.16 (18%) in RPBE. On average rev-vdW-DF2 put the 7 from the gas 0.56 eV (77%) too low, the 5 splittings on the surface 0.29 eV (31%) too low and the 3 recombinations 0.28 eV (22%) too high. In rev-vdW-DF2, 29 differences between them of over 0.2 eV (0.87 on average) were 58% off, and 86% had the right sign. So rev-vdW-DF2 missed our pass mark (0.2 eV and 25%, with differences under 50% off and 85% right in sign). RPBE met it. Trends between faces are barely tested. No measured case had a halogen, a precursor or a large ligand, or was on Mo or a silicide.", "A random 162 steps were searched again on PET-MAD alone, about three times as hard and from another seed. In rev-vdW-DF2 its top was over 0.1 eV lower (about 14% of a typical barrier) in 24, and that much higher in 11. Only 10 of the lower ones were converged saddles that lead to the products, and those were at most 0.5 eV lower.", "As a test of the program alone, VASP made r²SCAN+rVV10 single points on the same structures for 1099 steps of smaller fragments without spin. Its barriers differed from our DFT code's by a mean 0.004 eV (0.6% of their mean size), and by at most 0.03."], "outcome": "The top is a saddle that was converged on DFT's forces, with a negative curvature along its mode. DFT relaxations from its two sides gave the structures before and after it. Those could stop at 0.05 eV/Å, so either may be a shelf and no true minimum.", "top_above_the_reactants_eV": {"rev-vdW-DF2": 1.41, "r²SCAN+rVV10": 1.5, "optB88-vdW": 1.38, "RPBE": 1.23, "range": "0.27 eV, 20% of their mean size (0.12 eV without RPBE)"}, "top_above_the_free_molecule_eV": {"rev-vdW-DF2": -0.72, "r²SCAN+rVV10": -0.82, "optB88-vdW": -0.75, "RPBE": 0.25, "range": "1.07 eV, 169% of their mean size (0.10 eV without RPBE)", "signs": "differ, but only by RPBE's"}, "reaction_energy_eV": {"rev-vdW-DF2": 0.03, "r²SCAN+rVV10": 0.01, "optB88-vdW": 0.01, "RPBE": 0.09, "range": "0.08 eV, of values near zero (0.02 eV without RPBE)", "signs": "too near zero to tell"}, "rates": {"about": "By transition-state theory, at kT/h over the highest in free energy of the top and the two sides, with no tunnelling, diffusion or count of equivalent paths. Where two fragments meet, a constant is per site, and is to be multiplied by both coverages. The adsorbate's atoms vibrate harmonically on a rigid slab, with imaginary modes and those under 50 cm⁻¹ raised to that, which understates the entropy of what is loosely bound.", "°C": [200, 300, 400], "forward": {"rev-vdW-DF2_zero_point_change_to_the_top_eV": -0.19, "rev-vdW-DF2_prefactor_over_the_top_at_300_°C_per_s": "5.2e+13", "log10_rate_constant_per_s": {"rev-vdW-DF2": [0.7, 3.0, 4.7], "r²SCAN+rVV10": [-0.3, 2.3, 4.1], "optB88-vdW": [0.9, 3.3, 4.9], "RPBE": [2.5, 4.6, 6.0], "range": [2.8, 2.3, 1.9], "range_without_RPBE": [1.2, 1.0, 0.8]}}, "backward": {"rev-vdW-DF2_zero_point_change_to_the_top_eV": -0.07, "rev-vdW-DF2_prefactor_over_the_top_at_300_°C_per_s": "1.5e+14", "log10_rate_constant_per_s": {"rev-vdW-DF2": [0.2, 2.7, 4.5], "r²SCAN+rVV10": [-1.0, 1.7, 3.7], "optB88-vdW": [0.3, 2.8, 4.6], "RPBE": [2.6, 4.7, 6.2], "range": [3.6, 3.0, 2.5], "range_without_RPBE": [1.3, 1.1, 0.9]}}, "from_the_gas": {"about": "Of an ideal gas that is trapped at every collision, and then either leaves or takes this step, on 15 sites a nm².", "collisions_per_site_and_s_at_10_Pa": [9000.0, 8200.0, 7600.0], "log10_chance_per_collision": {"rev-vdW-DF2": [0.0, 0.0, 0.0], "r²SCAN+rVV10": [0.0, 0.0, 0.0], "optB88-vdW": [0.0, 0.0, 0.0], "RPBE": [-6.2, -5.8, -5.5], "range": [6.2, 5.8, 5.5], "range_without_RPBE": [0.0, 0.0, 0.0]}}}, "in_rev-vdW-DF2": {"apart": {"chd*": "C to 1 Si (×2)", "cyclo[CH2CHCHCHCHCH]*": "C to 1 Si (×3)", "H*": "H to 1 Si"}, "along_the_path": {"before": {"eV_against_the_top_on_the_structures_mesh": -1.38, "parting_C10–H12_Å": 1.1, "bonded": "C to 1 Si (×2)"}, "top": {"eV_against_the_top_on_the_structures_mesh": 0.0, "parting_C10–H12_Å": 1.44, "bonded": "C to 1 Si; H to 1 Si"}, "after": {"eV_against_the_top_on_the_structures_mesh": -0.71, "parting_C10–H12_Å": 2.94, "bonded": "C to 1 Si; H to 1 Si"}}, "at_the_top": {"bonds_to_the_slab_Å": {"C5–Si(s)": [1.99], "H12–Si(s)": [1.72]}, "own_bonds_Å": {"C1–C3": 1.37, "C3–C5": 1.47, "C5–C7": 1.55, "C7–C10": 1.52, "C1–C13": 1.42, "C10–C13": 1.4}, "bader_charge_e": -0.66, "bader_charges_e": {"C1": -0.02, "C3": -0.04, "C5": -0.52, "C7": 0.04, "C10": -0.04, "C13": -0.03}, "work_function_eV": {"clean": 4.63, "with_it": 4.13}, "largest_move_of_a_slab_atom_Å": 0.28, "wavenumbers_cm-1": "945i 59 71 112 135 196 223 351 472 511 554 567 682 745 807 834 888 927 930 939 957 993 1050 1077 1137 1149 1195 1243 1302 1312 1353 1408 1416 1489 1540 2893 2914 2932 3000 3064 3075 3085", "structure_Å": "C1 0.00 0.00 2.90; H2 -0.84 -0.65 3.13; C3 -0.24 1.30 2.53; H4 -1.26 1.67 2.47; C5 0.85 2.19 2.09; H6 0.65 3.24 2.38; C7 2.26 1.77 2.58; H8 2.44 2.26 3.56; H9 3.04 2.17 1.91; C10 2.45 0.27 2.80; H11 3.35 0.02 3.38; H12 3.10 -0.26 1.63; C13 1.32 -0.51 3.03; H14 1.45 -1.55 3.35; Si(s) 0.74 2.32 0.11; Si(s) 3.71 -0.64 0.06"}}, "notes": ["No barrier was sought between the gas and its adsorbed state."], "run_times": ["a search for a fragment's poses with the learned potential PET-MAD (98 atoms): 721 s on 16 vCPUs (AMD EPYC).", "a search for a step's saddles with the learned potential PET-MAD (98 atoms): 1,438 s on 16 vCPUs (Intel Xeon).", "rev-vdW-DF2 search for a saddle and its ends in our DFT code, with the learned potential PET-MAD choosing the steps, 2 runs (98 atoms): 711 to 735 s each on 16 vCPUs (AMD EPYC, Intel Xeon).", "rev-vdW-DF2 relaxation of a slab in our DFT code (84 atoms): 26 s on 16 vCPUs (AMD EPYC).", "rev-vdW-DF2 single point on a slab in our DFT code, with a search for lower electronic states, 3 runs (84 to 98 atoms): 16 to 227 s each on 16 vCPUs (AMD EPYC).", "r²SCAN+rVV10 single point on a slab in our DFT code, with a search for lower electronic states, 2 runs (84 to 98 atoms): 82 to 386 s each on 16 vCPUs (AMD EPYC, Intel Xeon).", "optB88-vdW single point on a slab in our DFT code, with a search for lower electronic states, 2 runs (84 to 98 atoms): 29 to 35 s each on 16 vCPUs (AMD EPYC).", "RPBE single point on a slab in our DFT code, with a search for lower electronic states, 2 runs (84 to 98 atoms): 19 to 29 s each on 16 vCPUs (AMD EPYC).", "searches for saddles and their ends with a learned potential, and not DFT (98 atoms): 14 s on one shared H100.", "rev-vdW-DF2 force constants of an adsorbate by finite differences in our DFT code, 3 runs (98 atoms): 424 to 1,053 s each on 16 vCPUs (Intel Xeon)."]}